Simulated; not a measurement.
{"formula": "InGa6Al", "space_group": "P4/mmm", "property": "relaxed structure and formation energy", "method": {"name": "r²SCAN", "program": "dft", "known_error": "On alloys and other crystals with few anions or none in our tests, it missed measured formation enthalpies by 0.05 eV per atom and volumes by 1.5% on average. Its competing phases and elements may have used any of our builds. Put on one zero, their energies agreed within 0.13 meV per atom in nine of ten, but about one magnetic run in fifty ended in another state."}, "notes": ["The hull is built from a list of measured and predicted phases of these elements, in the same method. Most of those were relaxed by a learned potential and then loosely by DFT, which in a few left the potential's cell as it was.", "The states at the Fermi level are averaged over about 0.1 eV.", "A label such as Ga1 counts that element's sites, in the structure's order.", "The formation energy is relative to tetragonal In, α-Ga and fcc Al.", "Our list of phases has no other structure of this formula, so none was compared."], "structure": {"cell": {"a": 4.008, "c": 9.323}, "sites": [["In", "1a", 0, 0, 0], ["Ga", "1c", 0.5, 0.5, 0], ["Ga", "1d", 0.5, 0.5, 0.5], ["Ga", "4i", 0, 0.5, 0.2691], ["Al", "1b", 0, 0, 0.5]], "relaxed_in": "r²SCAN", "before_relaxation": {"source": "a calculated one from the Alexandria database", "space_group": "P4/mmm", "cell": {"a": 4.213, "c": 8.665}, "sites": [["In", "1a", 0, 0, 0], ["Ga", "1c", 0.5, 0.5, 0], ["Ga", "1d", 0.5, 0.5, 0.5], ["Ga", "4i", 0, 0.5, 0.2688], ["Al", "1b", 0, 0, 0.5]]}}, "values": {"formation_energy_eV_per_atom": 0.137, "energy_above_hull_meV_per_atom": 137, "cohesive_energy_eV_per_atom": 2.74, "band_gap_eV": 0.0, "states_at_fermi_level_per_eV_per_atom": 0.36, "unenhanced_sommerfeld_coefficient_mJ_per_K2_per_mol_of_atoms": 0.85, "density_g_per_cm3": 6.21, "volume_Å3_per_atom": 18.72, "magnetic_order": "none", "dimensions_of_bonding": 3, "is_polar": false, "nearest_neighbours_Å": {"Ga–Al": 2.83, "Ga–Ga": 2.83, "In–Ga": 2.83}, "neighbours": {"In": "12 Ga (4 at 2.83 and 8 at 3.21 Å) [distorted cuboctahedron]", "Ga1": "4 In at 2.83 Å and 8 Ga at 3.21 Å [distorted cuboctahedron]", "Ga2": "4 Al at 2.83 Å and 8 Ga at 2.94 Å [cuboctahedron]", "Ga3": "8 Ga (4 at 2.83, 2 at 2.94 and 2 at 3.21 Å), 2 Al at 2.94 Å and 2 In at 3.21 Å [cuboctahedron]", "Al": "12 Ga (4 at 2.83 and 8 at 2.94 Å) [cuboctahedron]"}, "lowest_mixture_of_other_formulas": [{"formula": "Ga", "share_of_atoms": 0.75}, {"formula": "Al", "share_of_atoms": 0.125}, {"formula": "In", "share_of_atoms": 0.125}], "energy_above_that_mixture_meV_per_atom": 137}, "notes_on_the_results": {"notes": ["DFT reaches this structure both by itself and after a learned potential has taken the relaxation's first steps. No distortion of lower symmetry was looked for, except any that an order of spins or orbitals brings, so the crystal may be unstable against one.", "No moments survive from a start with parallel spins."]}, "run_times": {"relaxation_and_ground_state": ["The learned potential PET-MAD, first guess at the structure, which DFT may not use (8 atoms): 19 s on 4 vCPUs (AMD EPYC).", "r²SCAN single point, 4 runs (8 atoms): from 7 s (216 k-points, light settings) to 13 s (216 k-points, spin-polarised, light settings) on 4 vCPUs (Intel Xeon), summing to 38 s.", "r²SCAN relaxation, 5 runs (8 atoms): from 8 s (100 k-points, 4 steps) to 31 s (100 k-points, 15 steps) on 4 vCPUs (Intel Xeon), summing to 90 s.", "r²SCAN relaxation (8 atoms, 576 k-points, 9 steps): 7 s on 16 vCPUs (AMD EPYC).", "r²SCAN single point with band energies (8 atoms, 294 k-points, bands at 148 k-points): 18 s on 4 vCPUs (Intel Xeon).", "Together these used 13 vCPU-minutes."]}}